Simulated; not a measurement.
{"formula": "CaCo2Ga2B", "space_group": "P4/mmm", "property": "electric field gradients and quadrupole couplings", "method": {"name": "r²SCAN", "program": "dft", "known_error": "In our tests on 74 crystals, none a known magnet or with a U, 83 quadrupole couplings lay typically 10% from the measured ones, but small ones can be far off, and in four salts with nearly degenerate d orbitals Fe's Mössbauer splittings were mostly 1.6 to 3 times too large."}, "notes": ["The gradients are for atoms at rest. Vzz is the tensor's principal value of largest size. A coupling is the size of eQVzz/h, for the isotope's tabulated quadrupole moment Q (Stone, IAEA, INDC(NDS)-0833, 2021).", "The gradients are those of the magnetic state, whose order, uneven filling of the orbitals or slight distortion can give a site a gradient or an asymmetry that the structure's symmetry forbids. Where it makes a site's atoms differ, the largest is given. An NQR line leaves out the hyperfine field of that order, which would split it.", "The remaining notes are on the crystal's structure and ground state.", "r²SCAN puts the magnetic metals Cr, Fe and Co too low in energy beside many of their compounds, so one that has been made can seem unstable, most of all where that element is among its competing phases.", "r²SCAN can give a metal moments that are too large, or that the real one lacks, and can choose the wrong order."], "caution": "Some of these results are doubtful; see the notes after them.", "structure": {"cell": {"a": 3.917, "c": 5.527}, "sites": [["Ca", "1a", 0, 0, 0], ["Co", "2e", 0, 0.5, 0.5], ["Ga", "2h", 0.5, 0.5, 0.2374], ["B", "1b", 0, 0, 0.5]], "relaxed_in": "r²SCAN", "starting_structure": "a calculated one from the Alexandria database"}, "values": {"sites": {"Ca": {"Vzz_1e21_V_per_m2": -1.68, "asymmetry": 0.0, "isotope": "43Ca", "quadrupole_coupling_size_MHz": 1.66, "highest_NQR_line_MHz": 0.355}, "Co": {"Vzz_1e21_V_per_m2": 3.89, "asymmetry": 0.43, "isotope": "59Co", "quadrupole_coupling_size_MHz": 39.5, "highest_NQR_line_MHz": 8.31}, "Ga": {"Vzz_1e21_V_per_m2": -1.9, "asymmetry": 0.0, "Vzz_axis": "along c (towards a neighbouring Ga)", "isotope": "69Ga", "quadrupole_coupling_size_MHz": 7.87, "highest_NQR_line_MHz": 3.94}, "B": {"Vzz_1e21_V_per_m2": 1.82, "asymmetry": 0.0, "isotope": "11B", "quadrupole_coupling_size_MHz": 1.79, "highest_NQR_line_MHz": 0.893}}}, "ground_state": {"method": "r²SCAN", "program": "dft", "energy_above_hull_meV_per_atom": 57, "magnetic_order": "antiferromagnetic"}, "notes_on_the_results": {"notes": ["By Löwdin's projections, Ga's p orbital along the axis of Vzz holds 0.78 electrons, and the two across it 0.78 each on average. These counts move charge from anions to cations, so they compare only between sites with like neighbours, and to about 0.03 electron. In our tests an imbalance of under 0.2 electron followed the gradient poorly.", "At Ca, Co and B, a coarser mesh of k-points may change the gradient by up to a quarter, or by 0.04 × 10²¹ V/m² where it is small."]}, "run_times": {"this_property": ["r²SCAN single point with electric field gradients, 2 runs (12 atoms, spin-polarised): 26 s (486 k-points) and 44 s (1,024 k-points) on 16 vCPUs (AMD EPYC).", "r²SCAN single point (12 atoms, 800 k-points, spin-polarised): 49 s on 16 vCPUs (AMD EPYC).", "Together these used 32 vCPU-minutes."]}}